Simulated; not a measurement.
{"formula": "MgFeF4", "space_group": "P-1", "property": "band gap", "method": {"name": "HSE06, without phonons or spin–orbit coupling", "program": "dft", "known_error": "In our tests on 44 magnetic insulators of 3d metals, HSE06 missed the measured gap, mostly an edge of absorption, by 0.7 eV on average, and was usually too wide."}, "notes": ["The least direct gap is taken within one spin.", "Excitations within a partly filled d shell can absorb light far below this gap.", "Coordinates of k are in the reciprocal axes of the conventional cell.", "The remaining notes are on the crystal's structure and ground state.", "r²SCAN+U can choose the wrong magnetic order, or give one to a crystal that really has none."], "structure": {"cell": {"a": 5.015, "b": 5.492, "c": 5.702, "alpha": 109.5, "beta": 109.13, "gamma": 90.43}, "sites": [["Mg", "2i", 0.2511, 0.6757, 0.4892], ["Fe", "1a", 0, 0, 0], ["Fe", "1e", 0.5, 0.5, 0], ["F", "2i", 0.1586, 0.4555, 0.6926], ["F", "2i", 0.1919, 0.9719, 0.7503], ["F", "2i", 0.2919, 0.7871, 0.2115], ["F", "2i", 0.3498, 0.3333, 0.2649]], "relaxed_in": "r²SCAN+U (U = 2.5 eV on Fe)", "starting_structure": "a calculated one from the Alexandria database"}, "values": {"band_gap_eV": 3.9, "gap_type": "between opposite spins", "valence_top_at": "zone-boundary point k = (0.5, −0.5, 0)", "conduction_bottom_at": "Γ", "least_direct_gap_eV": 4.0, "least_direct_gap_at": "Γ", "sizes_of_the_largest_moments_within_atomic_spheres_μB": {"Fe": 3.42}}, "ground_state": {"method": "r²SCAN+U", "program": "dft", "energy_above_hull_meV_per_atom": 74, "band_gap_eV": 3.2, "magnetic_order": "ferrimagnetic"}, "notes_on_the_results": {"notes": ["The valence top is in the spin of the negative moments, and the conduction bottom in the other.", "The remaining notes are on the crystal's structure and ground state.", "Its opposed Fe moments are equal, as in an antiferromagnet, and it counts as ferrimagnetic only because no symmetry relates their sites."]}, "run_times": {"this_property": ["HSE06 single point with band energies (12 atoms, 36 k-points, bands at 6 k-points, spin-polarised): 19 s on 16 vCPUs (AMD EPYC)."]}}